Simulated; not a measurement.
{"material": "amorphous SiO₂/largely crystalline HfO₂ with an oxide layer of 75% La and 25% Rb", "family": "dipole layers between amorphous silica and largely crystalline hafnia", "design": {"dopant": "Rb", "codopant": "La", "share": 75}, "added_cations_1e14_per_cm2": {"La": 5.44, "Rb": 1.81}, "method": "Learned potentials made this structure. NEP89 quenched the two films, and PET-MAD relaxed them, and then, with every mass set to 25 u, melted the middle of the stack at 5000 K, held it at 3200 K for 4.5 ps, cooled it to 1400 K in 9 ps and then to 100 K, and relaxed it. r²SCAN at 500 eV (PAW, Γ point, dipole correction) then relaxed it for up to 12 steps, towards 0.12 eV/Å. Atoms tagged 0 stayed where the potentials put them, and those tagged 2 moved as one body. The undoped stacks' and crystalline oxides' values were calculated beforehand in the DFT code, with the same PAW files. A threshold shift is the vacuum step of a blank, which is the same stack with a layer of HfO₂, less this stack's.", "check_against_measurements": "This method missed its check: for six elements, differences between mean shifts were 0.32 V off, where 0.25 was allowed and predicting no change gives 0.44. That supports a large change's direction, and not its size. The other quantities are unchecked. No measured shift was compared for Rb.", "limits": "There is no silicon channel, gate metal or fixed charge, and the layer was put at the interface by hand. The potentials have no explicit long-range electrostatics. PET-MAD's energies favour large dipoles more than r²SCAN's do, so it probably exaggerates differences between layers. The slab's free faces can set its gap. The melt's height is fixed by an assumed volume for each oxide, which the added thickness mostly repeats.", "note": "This is one small glass. Its step scatters from glass to glass by 0.6 to 1.2 V, depending on the layer, so only the mean of many is a prediction. A state's shares are as the DFT code divides it among the atoms, and another division would give other shares.", "zero_of_the_shifts": "The blank only adds HfO₂ to HfO₂, which should shift nothing, yet its vacuum step lies 0.26 ± 0.05 V from that of the stack with no layer, for an unknown cause. So the zero of these shifts is unsure by about that much, and those from the blank were mostly more negative than the measured ones.", "threshold_shift_of_all_cells_V": {"mean": -1.153, "standard_error": 0.085, "cells": 126, "mean_from_the_stack_with_no_layer": -0.885}, "r2SCAN": {"vacuum_step_hafnia_less_silica_eV": -0.518, "slab_gap_eV": 4.295, "highest_filled_state_shares": {"O": 0.95, "Si": 0.0, "Hf": 0.04, "Rb": 0.0, "La": 0.0}, "lowest_empty_state_shares": {"O": 0.41, "Si": 0.0, "Hf": 0.57, "Rb": 0.0, "La": 0.01}, "threshold_shift_V": -1.172, "largest_force_left_eV_per_angstrom": 0.059, "dopants": {"La": {"effective_coordination_number": 5.44, "oxygen_bond_angstrom": 2.453, "share_of_its_oxygens_on_Si": 0.38, "share_of_its_oxygens_on_Hf": 0.66}, "Rb": {"effective_coordination_number": 6.92, "oxygen_bond_angstrom": 2.881, "share_of_its_oxygens_on_Si": 0.71, "share_of_its_oxygens_on_Hf": 0.29}}, "Si_O_Si_bridges": 43, "oxygens_on_one_Si": 10, "O_O_bonds": 0}, "structure_from_the_learned_potentials": {"cell_angstrom": [10.5, 10.5, 29.0], "elements": "O O O O O O O O O Si O O Si Si O Si Si Si O O O O O O O Si O O O O O Si O O O O O O O O O O Si Si Si O Si O O O Si O O O Si Si O O Si Si Si O Si O Si Si O O Si O Si Si O Hf O O O O O O O Hf Hf O O O Hf Hf O Hf O O O Hf Hf O Hf O O O Hf O O O O O O Hf O O O O Hf O O Hf O Hf Hf O O O O Hf O Hf O O O O O Hf O Hf Hf O Hf Hf O Hf O Hf O O Rb O O La La La O O O O Rb La La La O O O O", "tags": "100100010010101110101101110110001101111000110010000000101110111110110000222121121221112121122211111112121211212221111122122112111222221221222122111111111111111111", "positions_angstrom": [[2.218, 2.184, 10.318], [7.977, 2.748, 6.748], [0.426, 9.484, 7.33], [2.916, 8.352, 12.938], [2.584, 2.646, 5.62], [4.185, 0.449, 6.081], [9.515, 9.741, 5.143], [1.301, 6.167, 9.462], [2.039, 4.202, 7.646], [7.746, 1.691, 7.943], [3.57, 1.437, 12.564], [6.371, 1.012, 7.486], [3.195, 1.763, 9.085], [0.568, 9.525, 5.704], [3.8, 3.922, 12.447], [5.119, 4.451, 9.238], [0.617, 7.68, 9.967], [9.56, 9.828, 8.118], [6.316, 10.004, 10.298], [1.297, 8.131, 5.206], [8.375, 6.006, 10.124], [3.98, 0.452, 9.576], [8.597, 4.931, 5.506], [8.008, 8.357, 11.294], [7.598, 2.079, 9.552], [2.064, 1.71, 11.921], [0.085, 3.268, 6.118], [5.24, 5.944, 13.282], [5.366, 4.885, 10.77], [8.351, 9.051, 7.362], [9.152, 0.88, 7.948], [5.559, 10.349, 6.739], [5.23, 2.79, 14.229], [10.354, 7.097, 11.256], [2.138, 6.81, 7.382], [1.938, 6.216, 14.274], [10.012, 8.798, 9.378], [5.949, 2.274, 11.667], [1.087, 0.472, 12.11], [9.245, 4.48, 8.09], [2.243, 1.184, 7.772], [7.773, 6.522, 7.457], [8.752, 6.946, 11.438], [3.12, 7.936, 11.373], [9.147, 3.828, 6.582], [1.614, 5.299, 5.323], [4.75, 2.572, 12.728], [8.038, 7.598, 5.121], [1.598, 0.23, 5.37], [6.657, 4.666, 8.717], [1.607, 3.85, 6.128], [4.051, 5.562, 8.64], [10.165, 6.702, 6.486], [6.602, 9.758, 5.6], [7.496, 1.95, 11.221], [1.216, 6.734, 6.047], [1.312, 2.912, 12.761], [3.286, 6.318, 11.434], [4.937, 9.66, 9.554], [2.69, 1.112, 6.203], [4.465, 5.364, 12.025], [1.908, 8.484, 10.458], [7.001, 9.548, 11.719], [4.386, 8.484, 10.526], [1.877, 7.85, 14.187], [8.066, 5.465, 8.638], [4.338, 2.998, 8.932], [7.895, 0.444, 11.882], [8.619, 6.443, 6.084], [5.19, 9.317, 7.971], [2.451, 5.576, 8.394], [8.099, 9.102, 5.75], [5.54, 3.843, 22.062], [4.071, 7.344, 23.449], [2.775, 2.097, 23.824], [3.789, 6.02, 19.195], [5.217, 9.093, 23.875], [1.345, 5.656, 20.281], [1.289, 4.25, 16.995], [8.07, 3.845, 21.872], [9.223, 0.843, 17.725], [6.657, 5.593, 22.353], [1.406, 2.097, 22.35], [1.662, 1.887, 20.229], [5.16, 5.355, 16.474], [0.802, 2.127, 15.327], [1.408, 9.095, 22.347], [10.364, 5.63, 17.474], [10.469, 2.093, 23.876], [2.595, 0.205, 19.577], [7.216, 6.759, 15.239], [2.776, 9.098, 23.822], [2.774, 5.6, 23.823], [4.071, 0.344, 23.452], [5.468, 5.426, 18.391], [6.866, 5.57, 20.244], [8.332, 4.04, 19.725], [3.652, 8.793, 18.916], [6.172, 1.926, 16.609], [9.139, 5.918, 19.089], [7.588, 0.417, 16.361], [2.821, 7.345, 21.865], [1.488, 9.125, 20.261], [5.216, 5.593, 23.875], [6.978, 0.227, 18.359], [8.025, 5.596, 23.829], [5.804, 9.531, 16.482], [5.896, 2.155, 18.533], [0.29, 3.846, 22.063], [6.847, 9.196, 20.238], [0.292, 7.346, 22.062], [10.469, 9.095, 23.875], [9.322, 7.345, 23.455], [8.545, 1.934, 15.4], [4.559, 3.562, 18.798], [5.499, 9.251, 18.435], [9.211, 4.389, 16.253], [8.87, 7.622, 14.608], [4.069, 3.843, 23.453], [8.071, 0.345, 21.87], [9.209, 8.893, 19.207], [8.027, 2.097, 23.83], [8.072, 7.344, 21.871], [10.028, 2.615, 16.752], [9.819, 7.077, 16.248], [6.658, 2.096, 22.355], [1.761, 0.333, 17.825], [4.532, 0.702, 19.009], [6.402, 7.383, 18.406], [2.82, 0.346, 21.866], [5.543, 0.346, 22.063], [9.323, 0.344, 23.453], [0.292, 0.345, 22.059], [1.406, 5.597, 22.349], [2.354, 7.32, 19.67], [5.217, 2.094, 23.879], [6.659, 9.095, 22.352], [8.432, 0.133, 19.683], [5.545, 7.344, 22.062], [9.321, 3.844, 23.456], [8.026, 9.098, 23.828], [7.935, 7.39, 19.755], [2.818, 3.846, 21.868], [10.468, 5.596, 23.877], [0.043, 4.066, 10.639], [8.603, 2.796, 12.0], [7.073, 3.973, 18.169], [9.899, 1.29, 13.404], [6.855, 4.23, 15.354], [5.252, 7.756, 14.735], [2.577, 8.542, 15.489], [8.568, 9.548, 15.232], [0.347, 8.408, 14.13], [7.337, 2.135, 20.087], [3.645, 0.712, 15.569], [2.295, 3.854, 19.286], [2.19, 4.046, 14.646], [0.618, 9.128, 16.878], [1.196, 7.158, 18.038], [8.596, 6.42, 12.935], [6.202, 9.154, 13.04], [9.95, 3.438, 18.749]]}, "structure_after_r2SCAN": {"cell_angstrom": [10.5, 10.5, 29.0], "elements": "O O O O O O O O O Si O O Si Si O Si Si Si O O O O O O O Si O O O O O Si O O O O O O O O O O Si Si Si O Si O O O Si O O O Si Si O O Si Si Si O Si O Si Si O O Si O Si Si O Hf O O O O O O O Hf Hf O O O Hf Hf O Hf O O O Hf Hf O Hf O O O Hf O O O O O O Hf O O O O Hf O O Hf O Hf Hf O O O O Hf O Hf O O O O O Hf O Hf Hf O Hf Hf O Hf O Hf O O Rb O O La La La O O O O Rb La La La O O O O", "tags": "100100010010101110101101110110001101111000110010000000101110111110110000222121121221112121122211111112121211212221111122122112111222221221222122111111111111111111", "positions_angstrom": [[2.19, 2.18, 10.224], [7.977, 2.748, 6.748], [0.426, 9.484, 7.33], [2.851, 8.332, 12.826], [2.584, 2.646, 5.62], [4.185, 0.449, 6.081], [9.515, 9.741, 5.143], [1.248, 6.136, 9.423], [2.039, 4.202, 7.646], [7.746, 1.691, 7.943], [3.48, 1.353, 12.421], [6.371, 1.012, 7.486], [3.224, 1.757, 9.056], [0.568, 9.525, 5.704], [3.666, 3.861, 12.171], [5.122, 4.445, 9.21], [0.59, 7.658, 9.926], [9.56, 9.828, 8.118], [6.425, 9.81, 10.214], [1.297, 8.131, 5.206], [8.357, 6.079, 10.095], [4.078, 0.492, 9.572], [8.597, 4.931, 5.506], [8.091, 8.335, 11.642], [7.572, 2.069, 9.542], [1.975, 1.636, 11.787], [0.085, 3.268, 6.118], [5.169, 5.783, 13.218], [5.396, 4.887, 10.731], [8.351, 9.051, 7.362], [9.152, 0.88, 7.948], [5.559, 10.349, 6.739], [4.971, 2.86, 14.086], [10.377, 7.095, 11.25], [2.138, 6.81, 7.382], [1.923, 6.157, 14.091], [9.963, 8.773, 9.367], [5.856, 2.234, 11.583], [0.995, 0.393, 11.872], [9.245, 4.48, 8.09], [2.243, 1.184, 7.772], [7.773, 6.522, 7.457], [8.79, 6.884, 11.464], [3.092, 7.926, 11.276], [9.147, 3.828, 6.582], [1.614, 5.299, 5.323], [4.603, 2.536, 12.577], [8.038, 7.598, 5.121], [1.598, 0.23, 5.37], [6.657, 4.666, 8.717], [1.607, 3.85, 6.128], [4.051, 5.562, 8.64], [10.165, 6.702, 6.486], [6.602, 9.758, 5.6], [7.425, 1.945, 11.203], [1.216, 6.734, 6.047], [1.24, 2.808, 12.658], [3.275, 6.312, 11.323], [4.974, 9.652, 9.543], [2.69, 1.112, 6.203], [4.397, 5.305, 11.925], [1.905, 8.464, 10.323], [6.957, 9.511, 11.738], [4.368, 8.492, 10.479], [1.824, 7.783, 14.059], [8.066, 5.465, 8.638], [4.349, 3.001, 8.884], [7.792, 0.438, 11.862], [8.619, 6.443, 6.084], [5.19, 9.317, 7.971], [2.451, 5.576, 8.394], [8.099, 9.102, 5.75], [5.443, 3.769, 21.726], [3.973, 7.27, 23.114], [2.677, 2.023, 23.488], [3.7, 5.934, 18.917], [5.12, 9.019, 23.539], [1.223, 5.596, 19.943], [1.196, 4.194, 16.722], [7.972, 3.771, 21.536], [9.15, 0.777, 17.434], [6.559, 5.519, 22.017], [1.309, 2.022, 22.014], [1.561, 1.801, 19.918], [5.071, 5.426, 16.158], [0.712, 1.967, 15.162], [1.31, 9.021, 22.011], [10.273, 5.614, 17.202], [10.371, 2.019, 23.54], [2.534, 0.123, 19.282], [7.118, 6.799, 14.982], [2.678, 9.024, 23.486], [2.676, 5.525, 23.487], [3.973, 0.269, 23.116], [5.36, 5.363, 18.077], [6.749, 5.503, 19.91], [8.204, 3.974, 19.399], [3.588, 8.723, 18.667], [6.044, 1.821, 16.279], [9.024, 5.851, 18.782], [7.48, 0.381, 16.06], [2.723, 7.271, 21.529], [1.382, 9.055, 19.918], [5.118, 5.519, 23.539], [6.894, 0.177, 18.039], [7.927, 5.522, 23.493], [5.721, 9.46, 16.206], [5.779, 2.096, 18.18], [0.193, 3.772, 21.727], [6.75, 9.135, 19.911], [0.194, 7.272, 21.726], [10.371, 9.021, 23.539], [9.224, 7.271, 23.119], [8.439, 1.932, 15.159], [4.408, 3.49, 18.311], [5.418, 9.204, 18.164], [9.144, 4.398, 15.955], [8.782, 7.623, 14.4], [3.972, 3.769, 23.117], [7.973, 0.271, 21.534], [9.104, 8.84, 18.879], [7.929, 2.023, 23.494], [7.974, 7.27, 21.535], [9.91, 2.586, 16.49], [9.612, 7.121, 16.097], [6.56, 2.021, 22.019], [1.727, 0.296, 17.537], [4.468, 0.632, 18.733], [6.297, 7.322, 18.091], [2.723, 0.271, 21.53], [5.445, 0.271, 21.727], [9.226, 0.27, 23.118], [0.194, 0.271, 21.723], [1.308, 5.523, 22.013], [2.269, 7.245, 19.344], [5.12, 2.02, 23.544], [6.561, 9.021, 22.016], [8.339, 0.084, 19.362], [5.447, 7.27, 21.726], [9.223, 3.77, 23.12], [7.928, 9.023, 23.492], [7.828, 7.332, 19.417], [2.72, 3.771, 21.532], [10.37, 5.521, 23.541], [-0.013, 4.069, 10.674], [8.509, 2.794, 11.994], [6.956, 3.911, 17.832], [9.842, 1.14, 13.292], [6.789, 4.335, 14.972], [5.048, 7.69, 14.638], [2.54, 8.455, 15.355], [8.529, 9.603, 14.873], [0.306, 8.351, 14.003], [7.213, 2.074, 19.76], [3.535, 0.611, 15.304], [2.189, 3.77, 18.99], [2.187, 3.974, 14.51], [0.489, 9.124, 16.679], [1.14, 7.1, 17.701], [8.677, 6.166, 12.88], [5.982, 9.185, 12.943], [9.844, 3.384, 18.465]]}, "run_times": ["melt and quench of 2 cells with the learned potential PET-MAD, 64 runs (162 atoms): 1,971 to 5,144 s each on 4 vCPUs (AMD EPYC, Intel Xeon).", "r²SCAN relaxation, 126 runs (162 atoms): 99 to 1,410 s each on 16 vCPUs (AMD EPYC, Intel Xeon).", "HSE06 single point, 4 runs (162 atoms): 381 to 1,614 s each on 16 vCPUs (AMD EPYC, Intel Xeon)."]}